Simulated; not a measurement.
{"formula": "CaBi2", "space_group": "Cmcm", "property": "sound speeds, the Debye temperature, and rough estimates of the thermal conductivity", "method": {"name": "Christoffel's equation for sound, starting from the crystal as relaxed in revPBE", "program": "dft", "run_in": "revPBE", "by_quantity": ["Debye temperature, longitudinal speed of sound, transverse speed of sound: revPBE, from the elastic constants"], "in_general": "The elastic constants, from strained cells in the ground state's own method, give the speeds and the Debye temperature. Cahill's model gives the conductivity of a glass, and Slack's formula a rough one for the crystal, with no scattering calculated and the anharmonicity guessed from Poisson's ratio. In our test on 51 measured crystals, with r²SCAN's elastic constants, Slack's was typically off by a factor of 2.6, either way. The ground state's own program gives the stresses. Our own scripts fit the elastic constants to them, and apply the published formulas."}, "caution": "Some of these results are doubtful; see the notes after them.", "values": {"longitudinal_sound_speed_of_a_polycrystal_in_km/s": 2.69, "shear_sound_speed_of_a_polycrystal_in_km/s": 1.43, "Debye_mean_of_the_sound_speeds_in_km/s": 1.59, "highest_sound_speed_in_any_direction_in_km/s": 3.04, "lowest_sound_speed_in_any_direction_in_km/s": 1.2, "acoustic_impedance_of_a_polycrystal_in_MRayl": 21.0, "Debye_temperature_from_the_elastic_constants_in_K": 148, "least_lattice_thermal_conductivity_at_300_K_by_Cahill's_model_in_W/(m_K)": 0.3, "lattice_thermal_conductivity_at_300_K_by_Slack's_formula_in_W/(m_K)": null}, "structure": {"cell": {"a": 4.838, "b": 17.363, "c": 4.627}, "sites": [["Ca", "4c", 0, 0.0991, 0.25], ["Bi", "4c", 0, 0.435, 0.25], ["Bi", "4c", 0, 0.7421, 0.25]], "relaxed_in": "revPBE", "starting_structure": "a measured one from the Crystallography Open Database"}, "notes_on_the_results": {"notes": ["Sound, from the elastic constants by the DFT code's revPBE: in a polycrystal 2.69 km/s lengthwise and 1.43 in shear, from a bulk modulus of 35.1 GPa, a shear modulus of 16.0 GPa and a density of 7.83 g/cm³. Its acoustic impedance is 21.0 MRayl.", "The three waves' speeds in km/s are 2.83, 1.76 and 1.27 along a; 2.52, 1.44 and 1.27 along b; 2.68, 1.76 and 1.44 along c. Over all directions they range from 1.20 to 3.04.", "Debye temperature: 148 K, from a mean speed of 1.59 km/s, which is over the single crystal's directions and weights the slowest waves most.", "Cahill's model gives 0.30 W/(m K) at 300 K for the conductivity that its lattice would have as a glass, which is roughly the least that it could have.", "In revPBE it is a metal, whose electrons carry and scatter heat, so Slack's estimate is left out.", "A strain moves atoms by up to 0.06 Å, so a constant may depend on the strain's size."]}, "run_times": {"this_calculation": ["revPBE relaxation in a fixed cell for the elastic constants, 7 runs (6 atoms, 2,940 k-points): from 22 s (3 steps) to 3.1 min (5 steps) on 16 vCPUs, summing to 8.8 min.", "revPBE single point for the elastic constants (6 atoms, 2,940 k-points): 9 s on 16 vCPUs (AMD EPYC).", "Together these used 2.4 vCPU-hours."]}}